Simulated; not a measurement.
{"material": "amorphous Ca₅₀Si₅₀ oxynitride with 48% N", "family": "silicate glasses and oxynitrides", "design": {"base": "Si", "second": "Ca", "second_percent": 50, "third": null, "third_percent": 0, "fourth": null, "fourth_percent": 0, "nitrogen": 48}, "nominal_atomic_percent": {"Ca": 22.63, "N": 26.28, "O": 28.47, "Si": 22.63}, "method": "One cell of this glass, which learned potentials quenched from the melt and DFT then relaxed. One cell's values scatter about the glass's. Springs kept the hot anions from pairing. So fast a quench leaves more disorder than a real glass has, and the composition may really crystallise or unmix. VASP then calculated the cells in r²SCAN+rVV10 at one k-point, without spin. A cell counts as relaxed if no force is over 0.15 eV/Å. A learned potential proposes how the ions follow a strain or a field, and directions in which it slides are pinned. That can leave one cell's modulus a fifth too high. The moduli are Voigt's averages, an upper bound. Neighbours are counted within 1.32 times the cation's usual distance to its three nearest anions, and their means are over the cations. The mean bond length averages each kind of bond's median. The formation energy is from the elements' crystals and molecules, whose runs had their own cutoff and k-meshes, with no correction. The electrons' responses are plain r²SCAN's. The spectrum is of independent electrons on a finer mesh, with the empty bands raised by HSE06's shift. Tauc's line is fitted where α is 30,000 to 200,000 per cm, and no gap is given where it ends well below the cells' lowest transitions. The index is at 633 nm, from ε∞ in a finite field, with that spectrum's dispersion.", "check_against_measurements": {"summary": "Against measurements on dense films and bulk glasses of oxides and oxynitrides, this method's mean error, and its root-mean-square error in a change, were: density 1% low and 5% (45 cases); Young's modulus 18% low and 21% (29 cases); index 1% high and 3% (34 cases); dielectric constant κ 3% low and 37% (76 cases); Tauc gap 13% low and 23% (31 cases, and 1 with no value). Over amorphous materials of all sorts, they were 1% high and 2% for 50 bond lengths, and 1% high and 13% for 53 coordination numbers. No formation energy or thermal conductivity was compared.", "properties": {"density": {"bar": "met", "least_change_taken_as_resolved": "12%"}, "Young's modulus": {"bar": "missed, with an error in a change of 21% (23% among films), against a bar of 11% and 64% for predicting no change", "least_change_taken_as_resolved": "26%"}, "refractive index": {"bar": "missed, with an error in a change of 4.1% among films, against a bar of 3.5% and 19% for predicting no change", "least_change_taken_as_resolved": "7%"}, "dielectric constant κ": {"bar": "missed, with an error in a change of 37% (45% among films), against a bar of 15% and 90% for predicting no change", "least_change_taken_as_resolved": "45%"}, "Tauc gap": {"bar": "missed, with an error in a change of 23%, against a bar of 9% and 39% for predicting no change", "least_change_taken_as_resolved": "26%"}, "mean bond length": {"bar": "missed, with an error in a change of 2.7% among films, against a bar of 2% and 22% for predicting no change", "least_change_taken_as_resolved": "4%"}, "mean coordination number": {"bar": "missed, with an error in a change of 13% (15% among films), against a bar of 10% and 69% for predicting no change", "least_change_taken_as_resolved": "17%"}}}, "atoms_in_the_cell": {"Ca": 23, "N": 26, "O": 28, "Si": 22}, "density_g_per_cm3": 2.975, "youngs_modulus_gpa": 89.048, "mean_coordination": 5.089, "mean_bond_length_angstrom": 2.165, "formation_energy_ev_per_atom": -2.279, "bulk_modulus_gpa": 72.695, "shear_modulus_gpa": 34.359, "failures": [], "structure_from_the_learned_potential": {"cubic_cell_side_angstrom": 10.959, "positions_angstrom": {"Ca": [[2.518, 0.327, 9.413], [4.633, 6.085, 8.626], [10.309, 10.406, 10.318], [1.71, 0.799, 4.273], [10.124, 3.34, 9.15], [1.833, 4.302, 5.989], [4.973, 4.751, 0.753], [9.587, 1.126, 2.198], [7.213, 3.427, 3.421], [0.157, 1.001, 7.014], [2.571, 9.186, 6.772], [8.939, 6.117, 5.609], [6.666, 0.004, 10.337], [5.006, 10.282, 3.854], [4.655, 1.448, 1.46], [10.863, 7.002, 8.527], [4.852, 6.244, 4.793], [0.859, 6.335, 3.574], [8.277, 9.046, 7.498], [9.907, 8.218, 1.938], [4.174, 8.433, 1.529], [7.428, 0.585, 5.499], [9.435, 4.369, 1.468]], "N": [[5.838, 1.544, 3.937], [7.037, 0.228, 7.929], [1.791, 9.505, 0.422], [8.308, 6.929, 3.444], [6.698, 6.238, 9.799], [8.354, 4.098, 10.394], [4.713, 8.07, 7.642], [2.071, 2.898, 7.851], [8.812, 5.116, 7.864], [4.244, 3.546, 2.888], [5.762, 7.364, 3.055], [7.462, 7.835, 1.02], [2.365, 1.405, 0.628], [1.257, 3.707, 3.137], [4.621, 10.468, 9.083], [1.377, 4.091, 10.392], [4.686, 1.859, 7.84], [5.875, 2.47, 10.49], [8.711, 10.224, 1.038], [8.765, 2.332, 7.237], [3.37, 2.464, 5.381], [3.896, 7.93, 10.241], [2.786, 5.54, 1.563], [6.483, 4.007, 8.177], [5.222, 10.449, 6.182], [6.764, 7.987, 5.713]], "O": [[7.742, 2.324, 1.437], [0.63, 0.098, 2.377], [2.862, 5.483, 4.303], [10.219, 7.962, 6.557], [9.15, 10.081, 5.445], [9.58, 10.866, 8.274], [1.519, 8.843, 8.814], [0.516, 1.464, 9.669], [10.797, 8.273, 3.989], [7.299, 9.536, 3.385], [0.052, 5.977, 1.383], [10.622, 2.574, 0.81], [6.966, 5.091, 1.835], [3.236, 10.656, 2.532], [2.467, 0.472, 7.037], [5.845, 10.159, 1.375], [4.072, 8.371, 5.104], [0.794, 10.063, 5.647], [8.401, 1.519, 9.906], [2.255, 5.529, 8.077], [10.767, 4.912, 5.03], [1.416, 6.853, 10.434], [9.008, 7.958, 9.617], [4.015, 4.024, 9.436], [9.467, 3.143, 3.452], [7.452, 4.229, 5.553], [0.309, 2.288, 5.219], [6.545, 8.819, 9.613]], "Si": [[4.529, 2.507, 4.208], [7.106, 8.004, 4.071], [7.557, 2.695, 10.842], [10.459, 9.111, 5.349], [5.322, 2.996, 8.951], [2.751, 4.455, 2.939], [10.894, 3.477, 4.164], [5.361, 0.239, 7.713], [1.956, 10.864, 1.458], [5.279, 8.735, 6.21], [2.212, 8.32, 10.222], [8.41, 1.063, 8.282], [4.886, 8.815, 9.159], [2.371, 4.135, 8.929], [1.058, 2.345, 0.044], [7.356, 9.525, 1.674], [7.882, 3.812, 7.062], [7.102, 6.641, 2.229], [7.629, 5.009, 9.158], [1.431, 5.57, 0.546], [7.517, 7.628, 10.256], [3.188, 1.939, 6.993]]}}, "structure_relaxed_by_dft": {"cubic_cell_side_angstrom": 10.949, "positions_angstrom": {"Ca": [[2.515, 0.332, 9.395], [4.644, 6.057, 8.593], [10.28, 10.536, 10.365], [1.722, 0.784, 4.26], [10.154, 3.377, 9.072], [1.829, 4.333, 5.994], [4.978, 4.775, 0.744], [9.564, 1.114, 2.263], [7.195, 3.441, 3.403], [0.134, 0.964, 6.965], [2.588, 9.207, 6.737], [8.907, 6.095, 5.616], [6.64, 10.94, 10.339], [5.016, 10.269, 3.837], [4.657, 1.452, 1.474], [10.872, 7.053, 8.508], [4.833, 6.228, 4.8], [0.819, 6.355, 3.567], [8.269, 9.031, 7.503], [9.879, 8.189, 1.883], [4.077, 8.344, 1.586], [7.406, 0.609, 5.509], [9.445, 4.34, 1.464]], "N": [[5.806, 1.546, 3.91], [7.028, 0.237, 7.943], [1.81, 9.515, 0.406], [8.305, 6.877, 3.443], [6.676, 6.201, 9.808], [8.385, 4.064, 10.361], [4.714, 8.05, 7.635], [2.057, 2.913, 7.857], [8.786, 5.1, 7.845], [4.24, 3.587, 2.892], [5.76, 7.3, 3.045], [7.48, 7.813, 1.019], [2.377, 1.412, 0.626], [1.253, 3.752, 3.13], [4.612, 10.441, 9.079], [1.38, 4.103, 10.404], [4.669, 1.847, 7.848], [5.895, 2.45, 10.491], [8.673, 10.23, 1.05], [8.781, 2.318, 7.247], [3.367, 2.524, 5.392], [3.898, 7.898, 10.246], [2.782, 5.6, 1.569], [6.484, 3.975, 8.184], [5.238, 10.429, 6.184], [6.772, 7.947, 5.716]], "O": [[7.762, 2.322, 1.451], [0.625, 0.104, 2.358], [2.837, 5.531, 4.306], [10.196, 7.966, 6.513], [9.148, 10.12, 5.434], [9.58, 10.831, 8.278], [1.563, 8.852, 8.779], [0.53, 1.497, 9.651], [10.759, 8.313, 3.932], [7.28, 9.491, 3.389], [0.035, 5.981, 1.374], [10.62, 2.525, 0.842], [6.987, 5.065, 1.784], [3.225, 10.655, 2.543], [2.456, 0.496, 7.001], [5.804, 10.107, 1.389], [4.096, 8.364, 5.08], [0.802, 10.053, 5.615], [8.419, 1.472, 9.926], [2.282, 5.54, 8.093], [10.758, 4.914, 5.04], [1.393, 6.874, 10.417], [8.984, 7.899, 9.578], [4.018, 4.01, 9.451], [9.457, 3.158, 3.457], [7.425, 4.184, 5.548], [0.321, 2.277, 5.192], [6.537, 8.793, 9.609]], "Si": [[4.516, 2.534, 4.208], [7.096, 7.951, 4.068], [7.581, 2.673, 10.839], [10.442, 9.123, 5.313], [5.323, 2.972, 8.958], [2.744, 4.502, 2.94], [10.892, 3.486, 4.159], [5.352, 0.23, 7.716], [1.962, 10.864, 1.449], [5.294, 8.712, 6.207], [2.224, 8.322, 10.201], [8.415, 1.048, 8.289], [4.878, 8.787, 9.161], [2.376, 4.138, 8.941], [1.064, 2.358, 0.057], [7.329, 9.5, 1.678], [7.87, 3.784, 7.062], [7.109, 6.607, 2.218], [7.624, 4.988, 9.157], [1.424, 5.591, 0.543], [7.501, 7.595, 10.251], [3.177, 1.964, 6.992]]}}, "run_times": ["melt and quench on the learned potential PET-MAD-S 1.6 (with VASP's single points, to correct its pressure), 6 runs (97 to 100 atoms): 4,120 to 7,475 s each on 4 vCPUs (AMD EPYC, Intel Xeon).", "r²SCAN+rVV10 relaxation in VASP, 6 runs (97 to 100 atoms): 238 to 3,129 s each on 16 vCPUs (AMD EPYC, Intel Xeon).", "r²SCAN response to a field in VASP, 4 runs (97 to 100 atoms): 691 to 1,598 s each on 16 vCPUs (AMD EPYC, Intel Xeon).", "r²SCAN+rVV10 force constants in VASP, 4 runs (97 to 100 atoms): 441 to 959 s each on 16 vCPUs (AMD EPYC).", "r²SCAN+rVV10 elastic constants in VASP, 6 runs (97 to 100 atoms): 579 to 1,078 s each on 16 vCPUs (AMD EPYC, Intel Xeon).", "HSE06 levels in VASP, 4 runs (97 to 100 atoms): 118 to 286 s each on 16 vCPUs (AMD EPYC).", "r²SCAN optical spectrum in VASP, 4 runs (97 to 100 atoms): 553 to 842 s each on 16 vCPUs (AMD EPYC, Intel Xeon)."]}